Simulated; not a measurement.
{"formula": "Nb3Al", "space_group": "Pm-3n", "property": "relaxed structure and ground state", "method": {"name": "rev-vdW-DF2", "program": "VASP 6.6.1", "in_general": "The crystal is relaxed with density functional theory in VASP, a plane-wave PAW code, using rev-vdW-DF2, a nonlocal van der Waals functional, with spin. DFT starts from a learned potential's guess (PET-MAD or PET-OMat) where that lies near the starting structure, and from the starting structure too where the guess goes far. A few collinear magnetic orders are tried wherever a moment survives, and the relaxation keeps the starting symmetry unless such an order lowers it. All this is at 0 K, for perfectly ordered crystals, without zero-point energy, spin–orbit coupling or a Hubbard U. VASP gives the energies, forces and stresses, and our own optimiser moves the atoms and the cell, with the stress corrected for the finite cutoff."}, "structure": {"cell": {"a": 5.17}, "sites": [["Nb", "6c", 0.25, 0, 0.5], ["Al", "2a", 0, 0, 0]], "relaxed_in": "rev-vdW-DF2", "starting_structure": "a calculated one from the Materials Project", "before_relaxation": {"space_group": "Pm-3n", "cell": {"a": 5.207}, "sites": [["Nb", "6c", 0.25, 0, 0.5], ["Al", "2a", 0, 0, 0]]}}, "values": {"volume_Å3_per_atom": 17.27, "density_g_per_cm3": 7.35, "formation_energy_eV_per_atom": -0.173, "band_gap_eV": 0.0, "magnetic_order": "none"}, "notes_on_the_results": {"notes": ["Relaxed Nb₃Al: space group Pm-3n, 8 atoms in the primitive cell, 17.27 Å³ per atom, 7.35 g/cm³", "Neighbours: Nb has 10 Nb (2 at 2.58 and 8 at 3.17 Å) and 4 Al at 2.89 Å. Al has 12 Nb at 2.89 Å [icosahedron].", "Formation energy: −0.173 eV per atom, from bcc Nb (space group Im-3m) and fcc Al (space group Fm-3m).", "Magnetism: no moments. No lower state came from starting with parallel or opposed spins.", "Band gap (rev-vdW-DF2): none, so it is a metal. The density of states at the Fermi level, averaged over about 0.1 eV, is 1.66 per eV per atom."]}, "run_times": {"this_calculation": ["VASP, rev-vdW-DF2 single point, 6 runs (8 atoms): from 48 s (32 k-points, spin-polarised, light settings) to 3.7 min (256 k-points, spin-polarised, light settings) on 16 vCPUs (AMD EPYC), summing to 8.4 min.", "VASP, rev-vdW-DF2 single point, 3 runs (16 atoms, 128 k-points, spin-polarised, light settings): 2.0 to 2.8 min each on 32 vCPUs (AMD EPYC), summing to 7.2 min.", "The learned potential PET-OMat, finite-difference Hessian to precondition DFT's relaxation (8 atoms): 11 s on 4 vCPUs (AMD EPYC).", "VASP, rev-vdW-DF2 relaxation (8 atoms, 128 k-points, 3 steps): 1.8 min on 16 vCPUs (AMD EPYC).", "VASP, rev-vdW-DF2 single point with band energies (8 atoms, 500 k-points, bands at 44 k-points): 80 s on 16 vCPUs (AMD EPYC).", "Together these used 6.9 vCPU-hours."]}}